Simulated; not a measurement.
{"formula": "Ca2GaGeAs", "space_group": "P2_1/m", "property": "band gap", "method": {"name": "HSE06, without phonons or spin–orbit coupling, but for the values that name the coupling", "program": "dft", "known_error": "In our tests on 27 semiconductors to which it gave under 1 eV, HSE06 missed the measured gap by 0.2 eV on average."}, "notes": ["HSE06's band edges were sought on its k-mesh, at points where the ground state's bands lie at or near their edges, and where its own levels pointed to a narrower gap. So a place that symmetry doesn't fix is usually taken from those bands, and is only rough.", "The change that spin–orbit coupling makes to the gap is from HSE06 made self-consistent with it.", "Coordinates of k are in the reciprocal axes of the conventional cell."], "caution": "The crystal's structure or ground state is in some doubt; see the notes after the results.", "structure": {"cell": {"a": 7.307, "b": 4.13, "c": 8.843, "beta": 106.91}, "sites": [["Ca", "2e", 0.1707, 0.25, 0.4033], ["Ca", "2e", 0.2334, 0.25, 0.9675], ["Ga", "2e", 0.4922, 0.25, 0.7258], ["Ge", "2e", 0.7024, 0.25, 0.304], ["As", "2e", 0.8294, 0.25, 0.8223]], "relaxed_in": "r²SCAN+rVV10", "starting_structure": "a calculated one from the Alexandria database"}, "values": {"band_gap_eV": 0.24, "gap_type": "indirect", "valence_top_at": "Γ", "conduction_bottom_at": "near k = (0.25, 0.45, −0.05)", "least_direct_gap_eV": 0.92, "least_direct_gap_at": "near k = (0.06, 0, 0.03)", "band_gap_with_spin_orbit_eV": 0.23, "least_direct_gap_with_spin_orbit_eV": 0.92}, "ground_state": {"method": "r²SCAN+rVV10", "program": "dft", "energy_above_hull_meV_per_atom": 110, "band_gap_eV": 0.0, "magnetic_order": "none"}, "notes_on_the_results": {"notes": ["The remaining notes are on the crystal's structure and ground state.", "The ground state's bands, in r²SCAN+rVV10, touch or overlap only slightly, and that functional can close a real gap."]}, "run_times": {"this_property": ["HSE06 single point with band energies, 12 runs (10 atoms): from 14 s (18 k-points, bands at 8 k-points) to 34 s (70 k-points, bands at 14 k-points) on 16 vCPUs (AMD EPYC), summing to 4.9 min.", "r²SCAN+SOC single point with band energies (10 atoms, 120 k-points, with a search for the band edges over many further k-points): 25 s on 16 vCPUs (AMD EPYC).", "HSE06+SOC single point with band energies, 3 runs (10 atoms, 45 k-points): from 95 s (bands at 3 k-points) to 2.1 min (bands at 14 k-points) on 32 vCPUs (AMD EPYC), summing to 5.5 min.", "r²SCAN single point, 2 runs (10 atoms): 8 s (36 k-points) and 17 s (144 k-points) on 4 vCPUs (AMD EPYC).", "r²SCAN single point (10 atoms, 320 k-points): 11 s on 16 vCPUs (AMD EPYC).", "r²SCAN single point with band energies (10 atoms, 168 k-points, bands at 271 k-points): 10 s on 16 vCPUs (AMD EPYC).", "r²SCAN single point with band energies, 2 runs (10 atoms, 168 k-points): 19 s (bands at 20 k-points) and 19 s (bands at 15 k-points) on 4 vCPUs (AMD EPYC).", "Together these used 4.5 vCPU-hours."]}}